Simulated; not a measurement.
{"series": "decomposition of an adsorbed fragment, as the site changes (reaction: CH₃* → CH₂* + H*; crystal: Ge; face: (001)-2×1; cover of the other sites: none; other atom's group: H)", "what_changes": "the site", "about": "These values are gathered from the members' own records, and the series may have further members that aren't given here. A pair of members is compared in the methods that have both. The methods disagree on it if two put it in opposite orders, each by more than any stated margin, and it's otherwise too close to tell if one is within that margin. Signs are counted likewise. A percentage is null where the mean size is within the margin. Agreement between methods doesn't show that they're right.", "quantities": [{"quantity": "the barrier from the lowest earlier minimum on the surface to the saddle, in eV", "methods_and_checks": ["Plane-wave PAW DFT on slabs in the DFT code, with no zero-point terms. A learned potential proposed the structures, r²SCAN+rVV10 converged them, and any other method is a single point on those. This sort of step missed our check against measurements. Against a barrier that we estimated from the measured lifetime of SiH₃ on Si(001) and an assumed prefactor, with zero-point terms added and the lowest of our mechanisms, r²SCAN+rVV10 was 0.34 eV too low (36% of its size). On the same structures the error was 0.34 eV (37%) in HSE06-D3(BJ), 0.53 eV (56%) in rev-vdW-DF2, 0.40 eV (43%) in RPBE. RPBE has no dispersion term, so can put a state that dispersion binds, as it does a large adsorbed molecule, far too high. The methods' agreement is therefore also counted without it."], "members": [{"member": "at neighbouring atoms of two dimers in one row (Ge–CH₃ and Ge–H)", "r²SCAN+rVV10": 1.87, "HSE06-D3(BJ)": 1.99, "rev-vdW-DF2": 1.81, "RPBE": 1.95}, {"member": "at the two atoms of one dimer (Ge–CH₃ and Ge–H)", "note": "Its own record lists a doubt. ", "r²SCAN+rVV10": 2.93, "HSE06-D3(BJ)": 3.17, "rev-vdW-DF2": 2.75, "RPBE": 2.9}], "agreement": {"margin": 0.03, "all methods but RPBE": {"on_each_member's_sign": {"agree": 2, "disagree": 0}, "on_each_pair's_order": {"agree": 1, "disagree": 0}}, "all methods": {"on_each_member's_sign": {"agree": 2, "disagree": 0}, "on_each_pair's_order": {"agree": 1, "disagree": 0}}, "HSE06-D3(BJ) against r²SCAN+rVV10": {"on_each_member's_sign": {"agree": 2, "disagree": 0}, "on_each_pair's_order": {"agree": 1, "disagree": 0}, "mean_difference": 0.18, "mean_absolute_difference_as_percent_of_the_mean_size": 7.5, "mean_absolute_difference_in_changes_between_members_as_percent_of_their_mean_size": 11.3}, "rev-vdW-DF2 against r²SCAN+rVV10": {"on_each_member's_sign": {"agree": 2, "disagree": 0}, "on_each_pair's_order": {"agree": 1, "disagree": 0}, "mean_difference": -0.12, "mean_absolute_difference_as_percent_of_the_mean_size": 5.0, "mean_absolute_difference_in_changes_between_members_as_percent_of_their_mean_size": 11.3}, "RPBE against r²SCAN+rVV10": {"on_each_member's_sign": {"agree": 2, "disagree": 0}, "on_each_pair's_order": {"agree": 1, "disagree": 0}, "mean_difference": 0.025, "mean_absolute_difference_as_percent_of_the_mean_size": 2.3, "mean_absolute_difference_in_changes_between_members_as_percent_of_their_mean_size": 10.4}}}, {"quantity": "the largest rise on the whole way from the reactants to the products, any desorption included, in eV", "methods_and_checks": ["Plane-wave PAW DFT on slabs in the DFT code, with no zero-point terms. A learned potential proposed the structures, r²SCAN+rVV10 converged them, and any other method is a single point on those. This sort of step missed our check against measurements. Against a barrier that we estimated from the measured lifetime of SiH₃ on Si(001) and an assumed prefactor, with zero-point terms added and the lowest of our mechanisms, r²SCAN+rVV10 was 0.34 eV too low (36% of its size). On the same structures the error was 0.34 eV (37%) in HSE06-D3(BJ), 0.53 eV (56%) in rev-vdW-DF2, 0.40 eV (43%) in RPBE. RPBE has no dispersion term, so can put a state that dispersion binds, as it does a large adsorbed molecule, far too high. The methods' agreement is therefore also counted without it."], "members": [{"member": "at neighbouring atoms of two dimers in one row (Ge–CH₃ and Ge–H)", "r²SCAN+rVV10": 1.87, "HSE06-D3(BJ)": 1.99, "rev-vdW-DF2": 1.81, "RPBE": 1.95}, {"member": "at the two atoms of one dimer (Ge–CH₃ and Ge–H)", "note": "Its own record lists a doubt. ", "r²SCAN+rVV10": 2.93, "HSE06-D3(BJ)": 3.17, "rev-vdW-DF2": 2.75, "RPBE": 2.9}], "agreement": {"margin": 0.03, "all methods but RPBE": {"on_each_member's_sign": {"agree": 2, "disagree": 0}, "on_each_pair's_order": {"agree": 1, "disagree": 0}}, "all methods": {"on_each_member's_sign": {"agree": 2, "disagree": 0}, "on_each_pair's_order": {"agree": 1, "disagree": 0}}, "HSE06-D3(BJ) against r²SCAN+rVV10": {"on_each_member's_sign": {"agree": 2, "disagree": 0}, "on_each_pair's_order": {"agree": 1, "disagree": 0}, "mean_difference": 0.18, "mean_absolute_difference_as_percent_of_the_mean_size": 7.5, "mean_absolute_difference_in_changes_between_members_as_percent_of_their_mean_size": 11.3}, "rev-vdW-DF2 against r²SCAN+rVV10": {"on_each_member's_sign": {"agree": 2, "disagree": 0}, "on_each_pair's_order": {"agree": 1, "disagree": 0}, "mean_difference": -0.12, "mean_absolute_difference_as_percent_of_the_mean_size": 5.0, "mean_absolute_difference_in_changes_between_members_as_percent_of_their_mean_size": 11.3}, "RPBE against r²SCAN+rVV10": {"on_each_member's_sign": {"agree": 2, "disagree": 0}, "on_each_pair's_order": {"agree": 1, "disagree": 0}, "mean_difference": 0.025, "mean_absolute_difference_as_percent_of_the_mean_size": 2.3, "mean_absolute_difference_in_changes_between_members_as_percent_of_their_mean_size": 10.4}}}, {"quantity": "the reaction energy, in eV", "methods_and_checks": ["Plane-wave PAW DFT on slabs in the DFT code, with no zero-point terms. A learned potential proposed the structures, r²SCAN+rVV10 converged them, and any other method is a single point on those. This sort of step missed our check against measurements. Against a barrier that we estimated from the measured lifetime of SiH₃ on Si(001) and an assumed prefactor, with zero-point terms added and the lowest of our mechanisms, r²SCAN+rVV10 was 0.34 eV too low (36% of its size). On the same structures the error was 0.34 eV (37%) in HSE06-D3(BJ), 0.53 eV (56%) in rev-vdW-DF2, 0.40 eV (43%) in RPBE. RPBE has no dispersion term, so can put a state that dispersion binds, as it does a large adsorbed molecule, far too high. The methods' agreement is therefore also counted without it."], "members": [{"member": "at neighbouring atoms of two dimers in one row (Ge–CH₃ and Ge–H)", "r²SCAN+rVV10": 0.54, "HSE06-D3(BJ)": 0.59, "rev-vdW-DF2": 0.58, "RPBE": 0.76}, {"member": "at the two atoms of one dimer (Ge–CH₃ and Ge–H)", "note": "Its own record lists a doubt.", "r²SCAN+rVV10": 0.74, "HSE06-D3(BJ)": 0.82, "rev-vdW-DF2": 0.77, "RPBE": 0.96}], "agreement": {"margin": 0.03, "all methods but RPBE": {"on_each_member's_sign": {"agree": 2, "disagree": 0}, "on_each_pair's_order": {"agree": 1, "disagree": 0}}, "all methods": {"on_each_member's_sign": {"agree": 2, "disagree": 0}, "on_each_pair's_order": {"agree": 1, "disagree": 0}}, "HSE06-D3(BJ) against r²SCAN+rVV10": {"on_each_member's_sign": {"agree": 2, "disagree": 0}, "on_each_pair's_order": {"agree": 1, "disagree": 0}, "mean_difference": 0.065, "mean_absolute_difference_as_percent_of_the_mean_size": 10.2, "mean_absolute_difference_in_changes_between_members_as_percent_of_their_mean_size": 15.0}, "rev-vdW-DF2 against r²SCAN+rVV10": {"on_each_member's_sign": {"agree": 2, "disagree": 0}, "on_each_pair's_order": {"agree": 1, "disagree": 0}, "mean_difference": 0.035, "mean_absolute_difference_as_percent_of_the_mean_size": 5.5, "mean_absolute_difference_in_changes_between_members_as_percent_of_their_mean_size": 5.0}, "RPBE against r²SCAN+rVV10": {"on_each_member's_sign": {"agree": 2, "disagree": 0}, "on_each_pair's_order": {"agree": 1, "disagree": 0}, "mean_difference": 0.22, "mean_absolute_difference_as_percent_of_the_mean_size": 34.4, "mean_absolute_difference_in_changes_between_members_as_percent_of_their_mean_size": 0.0}}}]}